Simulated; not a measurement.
{"formula": "CaMg2F6", "space_group": "C2/m", "property": "relaxed structure and formation energy", "method": {"name": "r²SCAN", "program": "dft", "known_error": "On oxides and halides in our tests, it missed measured formation enthalpies by 0.07 eV per atom and volumes by 1% on average. Its competing phases and elements may have used one too. Put on one zero, their energies agreed within 0.13 meV per atom in nine of ten, but about one magnetic run in fifty ended in another state."}, "notes": ["A learned potential took the relaxation's first steps, and DFT finished it. No distortion of lower symmetry was looked for, except any that an order of spins or orbitals brings, so the crystal may be unstable against one.", "The hull is built from a list of measured and predicted phases of these elements, in the same method. Most of those were relaxed by a learned potential and then loosely by DFT, which in a few left the potential's cell as it was.", "A label such as F1 counts that element's sites, in the structure's order.", "The formation energy is relative to fcc Ca, hcp Mg and F₂ molecules.", "Our list of phases has no other structure of this formula, so none was compared.", "The gap of a halide in r²SCAN is typically 25 to 35% too narrow, by our tests."], "values": {"formation_energy_eV_per_atom": -3.931, "energy_above_hull_meV_per_atom": 41, "cohesive_energy_eV_per_atom": 5.13, "band_gap_eV": 7.96, "gap_is_direct": false, "least_direct_gap_eV": 7.98, "density_g_per_cm3": 2.87, "volume_Å3_per_atom": 13.05, "magnetic_order": "none", "dimensions_of_bonding": 3, "is_polar": false, "nearest_neighbours_Å": {"Mg–F": 1.94, "Ca–F": 2.26}, "neighbours": {"Ca": "6 F (2 at 2.26 and 4 at 2.33 Å) [CaF₆ octahedron, angles 70 to 110°; 2 more F at 3.02 Å]", "Mg": "6 F at 1.94 to 2.08 Å [MgF₆ octahedron, angles 78 to 102°]", "F1": "2 Mg at 1.95 and 2.01 Å (100° apart) and 1 Ca at 2.26 Å", "F2": "3 Mg (2 at 1.95 and 1 at 2.08 Å)", "F3": "1 Mg at 1.94 Å and 2 Ca at 2.33 Å"}, "shortest_distances_of_other_pairs_Å": {"Mg–Mg": 3.04, "Ca–Mg": 3.68, "Ca–Ca": 3.82}, "lowest_mixture_of_other_formulas": [{"formula": "MgF2", "space_group": "P4_2/mnm", "share_of_atoms": 0.667, "formation_energy_eV_per_atom": -3.835, "structure_is_from": "the Materials Project"}, {"formula": "CaF2", "space_group": "Fm-3m", "share_of_atoms": 0.333, "formation_energy_eV_per_atom": -4.245, "structure_is_from": "the Materials Project"}], "energy_above_that_mixture_meV_per_atom": 41}, "structure": {"cell": {"a": 9.929, "b": 3.816, "c": 7.023, "beta": 118.04}, "sites": [["Ca", "2a", 0, 0, 0], ["Mg", "4i", 0.1732, 0, 0.5976], ["F", "4i", 0.0158, 0, 0.69], ["F", "4i", 0.2926, 0, 0.4208], ["F", "4i", 0.3482, 0, 0.8833]], "relaxed_in": "r²SCAN", "before_relaxation": {"source": "a calculated one from the Alexandria database", "space_group": "C2/m", "cell": {"a": 10.1, "b": 3.863, "c": 7.103, "beta": 118.06}, "sites": [["Ca", "2a", 0, 0, 0], ["Mg", "4i", 0.1729, 0, 0.598], ["F", "4i", 0.0164, 0, 0.6908], ["F", "4i", 0.2922, 0, 0.4206], ["F", "4i", 0.3485, 0, 0.8849]]}}, "notes_on_the_results": {"notes": ["Through its 6 F, Ca shares edges with 2 Ca, and corners with 8 Mg. Through its 6 F, Mg shares edges with 3 Mg, and corners with 4 Ca and 2 Mg (Mg–F–Mg 155°).", "The relaxed crystal is itself among the listed phases, one from Alexandria.", "No moments survive from a start with parallel spins.", "The band gap is indirect, from a point near k = (0.31, 0, −0.56) to Γ. The least direct gap lies at Γ. Here k is in the reciprocal axes of the conventional cell."]}, "run_times": {"relaxation_and_ground_state": ["The learned potential PET-MAD, first guess at the structure, which DFT may not use (9 atoms): 18 s on 4 vCPUs (Intel Xeon).", "r²SCAN single point, 2 runs (9 atoms): 8 s (100 k-points, spin-polarised) and 11 s (360 k-points) on 4 vCPUs (Intel Xeon 6975P-C).", "r²SCAN relaxation (9 atoms, 100 k-points, 6 steps): 8 s on 4 vCPUs (Intel Xeon Platinum 8488C).", "r²SCAN single point with band energies, 2 runs (9 atoms, 100 k-points): 7 s (bands at 16 k-points) and 21 s (bands at 157 k-points) on 4 vCPUs (Intel Xeon).", "Together these used 4.9 vCPU-minutes."]}}